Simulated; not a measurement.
{"film": "amorphous In–Ga–Zn oxide (In:Ga:Zn = 1:3:6)", "defect": "one H in an oxygen vacancy", "method": "Plane-wave PAW DFT in VASP 6.6.1, with the potentials In_d, Ga_d_GW, Zn, O and H, at 450 eV, in a periodic amorphous cell of about 72 metal atoms, made self-consistent at the one k-point (¼, ¼, ¼). Each run begins with a rough one in PBEsol, which in a charged cell gives a BRMIX warning, as it starts from neutral atoms. Every run is a single point at a structure that r²SCAN relaxed in our DFT code, in a cell that a learned potential had quenched. A defect's structure is a minimum from a search about one site. It needn't be the lowest there, nor its charge the stable one. The cell has one defect for about 100 O, and a uniform background cancels any charge. Its O are matched to the perfect film's by the least movement, which also names any vacant site, and a distance from the defect is from the nearest of that site and its H. r²SCAN and LAK are meta-GGAs, and HSE06 is a screened hybrid. A hyperfine coupling, as ESR or ENDOR sees it, is between the cell's one unpaired electron and a nucleus, with the atoms at rest, scalar relativity and no spin–orbit coupling. It has an isotropic (Fermi contact) part and a dipolar one, and its principal values include both. The core's polarisation is included for O, and left out for the metals. The nuclear g-factors are 5.586 for ¹H, −0.758 for ¹⁷O, 1.231 for ¹¹⁵In, 1.344 for ⁶⁹Ga and 0.350 for ⁶⁷Zn, from PySCF's table. An atom's spin is that within its own sphere, so the atoms' spins add up to less than one, and H's small sphere holds only about 37% of a neutral H atom's. The spread is the share of the atoms over which the spin lies, by the participation ratio of their spins' sizes. The pattern's standard deviation is that in field of all the ESR lines together, resolved splittings included, from the couplings of all the cell's In, Ga and H, taken as those isotopes, over all directions, at a g of 2 and in a much greater field. It isn't one line's width, and where one nucleus gives most of it, ESR may see separate lines. In, Ga and Zn count as bonded to O within 2.65, 2.35 and 2.5 Å, and to H within 2.45, 2.2 and 2.25, and H to O within 1.3.", "film's_making": "The film is modelled by 8 cubic, periodic and stoichiometric cells of 154 atoms, with no surface and no hydrogen of their own. A learned potential cooled each from a melt, at 10 K/ps from 1,900 to 700 K, at no pressure. r²SCAN relaxed the cells to zero pressure, though a cube keeps a shear stress of about 1 GPa, and aged them: it put a vacancy (neutral, and +2) or a proton at each O, or a hydride beside each metal atom, relaxed, undid that and relaxed again, and kept any form that was over 0.04 eV lower with no O–O or metal–metal bond. A wider search can still find lower ones. A sputtered or ALD film isn't made so, and its structure may differ.", "known_errors": "Such a form is almost never the stable one, and many sites have none. Of about 2,100, 99% lay over the mean of the two neighbouring charges in HSE06, and a neutral H atom by 1.7 to 3.2 eV. In eight small radicals in r²SCAN, each element's largest principal values were on average within 3% of those of PySCF with all electrons. In another, whose spin lies in a p orbital of O, r²SCAN's isotropic part there was 50% too large, and HSE06's 4%. At a Zn with spin in its d shell, the core's term that is left out can exceed the isotropic coupling. In six defects' cells in r²SCAN, four k-points moved the largest isotropic coupling by at most 3%, though in three the gap closed, so a larger cell, which wasn't tried, might not hold the electron so. LAK's and HSE06's values are at r²SCAN's structure, and would differ at their own. No second code has repeated a film.", "lab_check": "Against the largest principal values at ten nuclei, of interstitial Zn in ZnSe, H in CaF₂, muonium in MgO and the radicals ZnH, GaO and InO, HSE06's median miss was 5%, with eight within 30%, which passes our bars of 15% and three quarters. r²SCAN's was 5%, and LAK's 6%. But the only Ga and In among them, in GaO and InO, were 46 and 68% too small in HSE06, 30 and 44% in r²SCAN, and 10 and 12% in LAK. We found no measured coupling of a vacancy, or in a film.", "series": "Hyperfine couplings: single H atoms in oxygen vacancies in amorphous In–Ga–Zn oxide (In:Ga:Zn = 1:3:6)", "cell": {"name": "cell 6, site 124", "atoms_with_no_defect": "In7 Ga21 Zn42 O84", "side_Å": 12.43, "film's_density_g/cm³": 5.44}, "charge": "0", "hydrogen_is": "H on metal", "metals_about_the_vacant_site_in_the_perfect_film": "GaZn2", "atoms_within_4_Å_of_the_defect_or_described_below,_by_their_numbers_in_this_cell,_xyz_in_Å": "the vacant site: -0.29 2.18 1.07; H 153: 0.00 0.00 0.00; Zn 31: -1.53 2.63 1.92; Zn 40: 0.39 -1.42 0.67; Ga 7: 1.07 1.12 1.70; Zn 59: -1.17 -0.37 -1.48; O 114: 1.97 1.79 0.16; O 147: -2.24 -1.11 0.09; O 132: -2.57 3.27 0.44; O 116: 1.85 -0.57 1.79; Ga 21: 1.68 3.57 -0.23; O 109: 0.22 -1.35 -2.47; O 148: -0.36 -0.05 2.83; O 117: -1.32 1.57 -2.09; Zn 61: -1.63 3.35 -1.28; O 152: 1.37 4.62 1.25; Zn 51: -2.17 -0.71 1.94; O 141: 0.36 3.70 -1.47; O 74: -2.73 1.11 2.57; O 99: 2.18 1.95 3.02; O 136: 0.69 -3.16 -0.04; O 77: -1.90 3.99 3.32; Zn 46: 1.91 3.88 2.98; Zn 50: 0.49 2.10 -2.62; Zn 68: 3.19 0.85 -1.11; Zn 49: -1.58 0.76 4.13; Ga 25: 0.72 -3.02 -1.92; O 108: 2.09 1.05 -2.84; O 143: 0.60 -2.75 2.50; Zn 39: -4.12 2.23 0.96; Ga 22: 0.94 -1.23 3.52; Ga 14: -0.72 3.71 4.68; Zn 48: 0.01 6.14 1.39; In 3: 4.37 2.19 2.66", "about_this_form": ["A wider search in r²SCAN has since found a lower form at this site and charge."], "electrons": "one more than O²⁻, OH⁻, H⁻ and H₂ need", "energy_over_the_mean_of_the_two_neighbouring_charges'_forms_in_HSE06_in_dft,_which_is_positive_if_this_form_is_never_the_stable_one_eV": 1.16, "spin's_spread": {"r²SCAN": 0.058, "LAK": 0.059, "HSE06": 0.052}, "atom_with_the_most_spin_in_its_sphere": {"r²SCAN": "Zn 31", "LAK": "Zn 31", "HSE06": "Ga 7"}, "nuclei,_which_are_any_H_and_the_atoms_with_the_most_spin_or_contact_density": [{"nucleus": "¹H of atom 153", "neighbours_(and_how_many_O_each_metal_has)": "Zn at 1.62 Å (3 O), Zn at 1.92 Å (4 O); nearest O at 2.50 and 2.64 Å", "spin_in_s,_p_and_d": {"r²SCAN": "0.010 0.000 0.000", "LAK": "0.009 0.000 0.000", "HSE06": "0.008 0.000 0.000"}, "isotropic_coupling_MHz": {"r²SCAN": 40.1, "LAK": 37.1, "HSE06": 32.5}, "principal_values_MHz": {"r²SCAN": [37.5, 38.2, 44.5], "LAK": [34.5, 35.3, 41.5], "HSE06": [29.7, 30.3, 37.6]}}, {"nucleus": "⁶⁷Zn of atom 31", "neighbours": "O at 1.93, 1.98 and 2.04 Å; nearest metal Zn at 2.80 Å", "from_the_defect_Å": 1.58, "in_the_perfect_film": "O at 1.91, 1.95, 1.95 and 2.00 Å; nearest metal Zn at 2.68 Å", "moved_from_there_Å": 0.38, "spin_in_s,_p_and_d": {"r²SCAN": "0.067 0.058 0.000", "LAK": "0.070 0.061 -0.002", "HSE06": "0.068 0.058 0.000"}, "isotropic_coupling_MHz": {"r²SCAN": 305, "LAK": 306, "HSE06": 300}, "principal_values_MHz": {"r²SCAN": [295, 295, 325], "LAK": [295, 295, 328], "HSE06": [290, 290, 320]}}, {"nucleus": "⁶⁹Ga of atom 7", "neighbours": "O at 1.86, 1.90, 1.91 and 2.17 Å; nearest metal Zn at 2.82 Å", "from_the_defect_Å": 1.83, "in_the_perfect_film": "O at 1.82, 1.82, 1.85 and 1.91 Å; nearest metal Ga at 3.00 Å", "moved_from_there_Å": 0.32, "spin_in_s,_p_and_d": {"r²SCAN": "0.054 0.054 0.010", "LAK": "0.053 0.052 0.009", "HSE06": "0.058 0.057 0.011"}, "isotropic_coupling_MHz": {"r²SCAN": 1045, "LAK": 1032, "HSE06": 1101}, "principal_values_MHz": {"r²SCAN": [1006, 1008, 1122], "LAK": [990, 991, 1115], "HSE06": [1060, 1062, 1182]}}, {"nucleus": "¹⁷O of atom 148", "neighbours_(and_how_many_O_each_metal_has)": "Ga at 1.89 Å (5 O), Zn at 1.95 Å (4 O), Zn at 2.12 Å (4 O), Ga at 2.17 Å (4 O)", "from_the_defect_Å": 2.84, "in_the_perfect_film": "Ga at 1.83 Å (4 O), Zn at 1.94 Å (4 O), Zn at 2.09 Å (4 O), Zn at 2.41 Å (5 O)", "moved_from_there_Å": 0.22, "spin_in_s,_p_and_d": {"r²SCAN": "0.007 0.066 0.000", "LAK": "0.007 0.068 0.000", "HSE06": "0.007 0.064 0.000"}, "isotropic_coupling_MHz": {"r²SCAN": -60.0, "LAK": -64.1, "HSE06": -62.7}, "principal_values_MHz": {"r²SCAN": [-46.8, -47.4, -85.9], "LAK": [-51.1, -51.8, -89.4], "HSE06": [-49.5, -50.0, -88.7]}}, {"nucleus": "¹⁷O of atom 114", "neighbours_(and_how_many_O_each_metal_has)": "Ga at 1.84 Å (4 O), Ga at 1.90 Å (4 O), Zn at 2.00 Å (4 O)", "from_the_defect_Å": 2.46, "in_the_perfect_film": "Ga at 1.82 Å (4 O), Ga at 1.91 Å (4 O), Zn at 1.95 Å (4 O)", "moved_from_there_Å": 0.45, "spin_in_s,_p_and_d": {"r²SCAN": "0.004 0.038 0.000", "LAK": "0.004 0.040 0.000", "HSE06": "0.004 0.037 0.000"}, "isotropic_coupling_MHz": {"r²SCAN": -33.5, "LAK": -34.3, "HSE06": -34.8}, "principal_values_MHz": {"r²SCAN": [-25.8, -26.0, -48.9], "LAK": [-26.5, -26.7, -49.7], "HSE06": [-27.0, -27.2, -50.2]}}, {"nucleus": "⁶⁷Zn of atom 40", "neighbours": "O at 1.90, 2.02 and 2.27 Å; H at 1.62 Å; nearest metal Ga at 2.82 Å", "from_the_defect_Å": 1.62, "in_the_perfect_film": "O at 1.93, 1.97, 2.10, 2.14 and 2.41 Å; nearest metal Zn at 2.72 Å", "moved_from_there_Å": 0.5, "spin_in_s,_p_and_d": {"r²SCAN": "0.004 0.004 0.002", "LAK": "0.004 0.004 0.002", "HSE06": "0.004 0.003 0.002"}, "isotropic_coupling_MHz": {"r²SCAN": 18.7, "LAK": 18.1, "HSE06": 16.1}, "principal_values_MHz": {"r²SCAN": [17.5, 18.0, 20.6], "LAK": [16.9, 17.4, 19.9], "HSE06": [15.1, 15.5, 17.7]}}, {"nucleus": "¹¹⁵In of atom 3", "neighbours": "O at 2.02, 2.13, 2.14, 2.23 and 2.29 Å; nearest metal Zn at 3.00 Å", "from_the_defect_Å": 4.92, "in_the_perfect_film": "O at 2.08, 2.10, 2.14, 2.27 and 2.36 Å; nearest metal Zn at 3.00 Å", "moved_from_there_Å": 0.78, "spin_in_s,_p_and_d": {"r²SCAN": "0.002 0.002 0.001", "LAK": "0.002 0.002 0.001", "HSE06": "0.002 0.002 0.001"}, "isotropic_coupling_MHz": {"r²SCAN": 69.7, "LAK": 55.2, "HSE06": 64.8}, "principal_values_MHz": {"r²SCAN": [67.2, 67.7, 74.1], "LAK": [52.7, 53.1, 59.8], "HSE06": [62.3, 62.6, 69.5]}}], "ESR_pattern's_standard_deviation_mT": {"whole": {"r²SCAN": 43.1, "LAK": 42.1, "HSE06": 45.0}, "without_the_nucleus_that_adds_most": {"r²SCAN": 10.4, "LAK": 8.2, "HSE06": 9.2}}, "run_times": ["r²SCAN single point with spin, and hyperfine couplings, in VASP (154 atoms): 2,077 s on 16 vCPUs (AMD EPYC).", "LAK single point with spin, and hyperfine couplings, in VASP (154 atoms): 1,834 s on 16 vCPUs (AMD EPYC).", "HSE06 single point with spin, and hyperfine couplings, in VASP (154 atoms): 3,338 s on 32 vCPUs (AMD EPYC)."]}